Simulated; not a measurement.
{"series": "Ions by the loss of F from SiFClIₙ, in the gas", "what_changes": "the number of I ligands, n", "about": "These values are gathered from the members' own records, and the series may have further members that aren't given here. A pair of members is compared in the methods that have both. The methods disagree on it if two put it in opposite orders, each by more than any stated margin, and it's otherwise too close to tell if one is within that margin. Signs are counted likewise. A percentage is null where the mean size is within the margin. Agreement between methods doesn't show that they're right.", "quantities": [{"quantity": "the threshold at 0 K of dissociative attachment, with the electron on what is lost, in eV", "methods_and_checks": ["A threshold is the least energy that an electron has to bring for the parts at rest, with no barrier or resonance calculated, and a negative one means that the step gives out energy. Single points in PySCF, in a triple-zeta basis with diffuse functions (quadruple zeta for CCSD(T)), on ωB97X-D3(BJ) structures, with a shared spin–orbit shift and, unless the value is vertical, zero-point energy. A member may never have been made. Each ion has the lowest form that any start reached. Other isomers weren't searched for, and may lie lower. Thresholds of attachment aren't checked against measurements."], "members": [{"member": "e⁻ + SiFCl → SiCl + F⁻", "ωB97M-V": 3.07, "PBE0-D3(BJ)": 2.91, "r²SCAN-D4": 2.96, "B2GP-PLYP-D3(BJ)": 2.92, "CCSD(T)": 3.0}, {"member": "e⁻ + SiFClI → SiClI + F⁻", "ωB97M-V": 1.22, "PBE0-D3(BJ)": 1.45, "r²SCAN-D4": 1.62, "B2GP-PLYP-D3(BJ)": 1.33, "CCSD(T)": 1.33}, {"member": "e⁻ + SiFClI2 → SiClI2 + F⁻", "ωB97M-V": 2.99, "PBE0-D3(BJ)": 2.8, "r²SCAN-D4": 2.84, "B2GP-PLYP-D3(BJ)": 2.85, "CCSD(T)": 2.99}], "agreement": {"margin": 0.05, "all methods": {"on_each_member's_sign": {"agree": 3, "disagree": 0}, "on_each_pair's_order": {"agree": 2, "disagree": 0, "too_close_to_tell": 1}}, "PBE0-D3(BJ) against ωB97M-V": {"on_each_member's_sign": {"agree": 3, "disagree": 0}, "on_each_pair's_order": {"agree": 3, "disagree": 0}, "mean_difference": -0.04, "mean_absolute_difference_as_percent_of_the_mean_size": 8.0, "mean_absolute_difference_in_changes_between_members_as_percent_of_their_mean_size": 22.7}, "r²SCAN-D4 against ωB97M-V": {"on_each_member's_sign": {"agree": 3, "disagree": 0}, "on_each_pair's_order": {"agree": 3, "disagree": 0}, "mean_difference": 0.0467, "mean_absolute_difference_as_percent_of_the_mean_size": 9.1, "mean_absolute_difference_in_changes_between_members_as_percent_of_their_mean_size": 29.7}, "B2GP-PLYP-D3(BJ) against ωB97M-V": {"on_each_member's_sign": {"agree": 3, "disagree": 0}, "on_each_pair's_order": {"agree": 3, "disagree": 0}, "mean_difference": -0.06, "mean_absolute_difference_as_percent_of_the_mean_size": 5.5, "mean_absolute_difference_in_changes_between_members_as_percent_of_their_mean_size": 14.1}, "CCSD(T) against ωB97M-V": {"on_each_member's_sign": {"agree": 3, "disagree": 0}, "on_each_pair's_order": {"agree": 2, "disagree": 0, "too_close_to_tell": 1}, "mean_difference": 0.0133, "mean_absolute_difference_as_percent_of_the_mean_size": 2.5, "mean_absolute_difference_in_changes_between_members_as_percent_of_their_mean_size": 9.7}}}, {"quantity": "the threshold at 0 K of dissociative ionisation, in eV", "methods_and_checks": ["A threshold is the least energy that an electron has to bring for the parts at rest, with no barrier or resonance calculated, and a negative one means that the step gives out energy. Single points in PySCF, in a triple-zeta basis with diffuse functions (quadruple zeta for CCSD(T)), on ωB97X-D3(BJ) structures, with a shared spin–orbit shift and, unless the value is vertical, zero-point energy. A member may never have been made. Each ion has the lowest form that any start reached. Other isomers weren't searched for, and may lie lower. The check that follows covers only the members that are marked as within it. On 16 measured thresholds of dissociative ionisation (of halomethanes, three hydrides and three carbonyls), ωB97M-V is off by a mean of 0.25 eV (2.1%), which passes the limit of 3% that was set beforehand, as do its trends."], "members": [{"member": "e⁻ + SiFCl → SiCl⁺ + F + 2 e⁻", "ωB97M-V": 13.53, "PBE0-D3(BJ)": 13.57, "r²SCAN-D4": 13.73, "B2GP-PLYP-D3(BJ)": 13.55, "CCSD(T)": 13.64}, {"member": "e⁻ + SiFClI → SiClI⁺ + F + 2 e⁻", "ωB97M-V": 13.67, "PBE0-D3(BJ)": 13.63, "r²SCAN-D4": 13.75, "B2GP-PLYP-D3(BJ)": 13.67, "CCSD(T)": 13.76}, {"member": "e⁻ + SiFClI2 → SiClI2⁺ + F + 2 e⁻", "ωB97M-V": 13.69, "PBE0-D3(BJ)": 13.49, "r²SCAN-D4": 13.61, "B2GP-PLYP-D3(BJ)": 13.55, "CCSD(T)": 13.7}], "agreement": {"margin": 0.05, "all methods": {"on_each_member's_sign": {"agree": 3, "disagree": 0}, "on_each_pair's_order": {"agree": 0, "disagree": 1, "too_close_to_tell": 2}}, "PBE0-D3(BJ) against ωB97M-V": {"on_each_member's_sign": {"agree": 3, "disagree": 0}, "on_each_pair's_order": {"agree": 1, "disagree": 1, "too_close_to_tell": 1}, "mean_difference": -0.0667, "mean_absolute_difference_as_percent_of_the_mean_size": 0.7, "mean_absolute_difference_in_changes_between_members_as_percent_of_their_mean_size": 150.0}, "r²SCAN-D4 against ωB97M-V": {"on_each_member's_sign": {"agree": 3, "disagree": 0}, "on_each_pair's_order": {"agree": 0, "disagree": 1, "too_close_to_tell": 2}, "mean_difference": 0.0667, "mean_absolute_difference_as_percent_of_the_mean_size": 0.9, "mean_absolute_difference_in_changes_between_members_as_percent_of_their_mean_size": 175.0}, "B2GP-PLYP-D3(BJ) against ωB97M-V": {"on_each_member's_sign": {"agree": 3, "disagree": 0}, "on_each_pair's_order": {"agree": 1, "disagree": 0, "too_close_to_tell": 2}, "mean_difference": -0.04, "mean_absolute_difference_as_percent_of_the_mean_size": 0.4, "mean_absolute_difference_in_changes_between_members_as_percent_of_their_mean_size": 100.0}, "CCSD(T) against ωB97M-V": {"on_each_member's_sign": {"agree": 3, "disagree": 0}, "on_each_pair's_order": {"agree": 2, "disagree": 0, "too_close_to_tell": 1}, "mean_difference": 0.07, "mean_absolute_difference_as_percent_of_the_mean_size": 0.5, "mean_absolute_difference_in_changes_between_members_as_percent_of_their_mean_size": 62.5}}}, {"quantity": "the threshold at 0 K of dissociative attachment, with the electron on what remains, in eV", "methods_and_checks": ["A threshold is the least energy that an electron has to bring for the parts at rest, with no barrier or resonance calculated, and a negative one means that the step gives out energy. Single points in PySCF, in a triple-zeta basis with diffuse functions (quadruple zeta for CCSD(T)), on ωB97X-D3(BJ) structures, with a shared spin–orbit shift and, unless the value is vertical, zero-point energy. A member may never have been made. Each ion has the lowest form that any start reached. Other isomers weren't searched for, and may lie lower. Thresholds of attachment aren't checked against measurements."], "members": [{"member": "e⁻ + SiFCl → SiCl⁻ + F", "ωB97M-V": 5.3, "PBE0-D3(BJ)": 4.83, "r²SCAN-D4": 4.88, "B2GP-PLYP-D3(BJ)": 5.11, "CCSD(T)": 5.11}, {"member": "e⁻ + SiFClI → SiClI⁻ + F", "ωB97M-V": 3.12, "PBE0-D3(BJ)": 3.06, "r²SCAN-D4": 3.25, "B2GP-PLYP-D3(BJ)": 3.2, "CCSD(T)": 3.16}, {"member": "e⁻ + SiFClI2 → SiClI2⁻ + F", "ωB97M-V": 3.06, "PBE0-D3(BJ)": 2.97, "r²SCAN-D4": 3.16, "B2GP-PLYP-D3(BJ)": 3.12, "CCSD(T)": 3.16}], "agreement": {"margin": 0.05, "all methods": {"on_each_member's_sign": {"agree": 3, "disagree": 0}, "on_each_pair's_order": {"agree": 2, "disagree": 0, "too_close_to_tell": 1}}, "PBE0-D3(BJ) against ωB97M-V": {"on_each_member's_sign": {"agree": 3, "disagree": 0}, "on_each_pair's_order": {"agree": 3, "disagree": 0}, "mean_difference": -0.207, "mean_absolute_difference_as_percent_of_the_mean_size": 5.4, "mean_absolute_difference_in_changes_between_members_as_percent_of_their_mean_size": 18.3}, "r²SCAN-D4 against ωB97M-V": {"on_each_member's_sign": {"agree": 3, "disagree": 0}, "on_each_pair's_order": {"agree": 3, "disagree": 0}, "mean_difference": -0.0633, "mean_absolute_difference_as_percent_of_the_mean_size": 5.7, "mean_absolute_difference_in_changes_between_members_as_percent_of_their_mean_size": 24.6}, "B2GP-PLYP-D3(BJ) against ωB97M-V": {"on_each_member's_sign": {"agree": 3, "disagree": 0}, "on_each_pair's_order": {"agree": 3, "disagree": 0}, "mean_difference": -0.0167, "mean_absolute_difference_as_percent_of_the_mean_size": 2.9, "mean_absolute_difference_in_changes_between_members_as_percent_of_their_mean_size": 12.1}, "CCSD(T) against ωB97M-V": {"on_each_member's_sign": {"agree": 3, "disagree": 0}, "on_each_pair's_order": {"agree": 2, "disagree": 0, "too_close_to_tell": 1}, "mean_difference": -0.0167, "mean_absolute_difference_as_percent_of_the_mean_size": 2.9, "mean_absolute_difference_in_changes_between_members_as_percent_of_their_mean_size": 12.9}}}]}